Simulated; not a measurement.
{"formula": "Ba3Al2(HPO3)6", "space_group": "R-3", "property": "band gap under pressure", "method": {"name": "r²SCAN, from cells of slightly less and more volume with the shape and atoms relaxed, at 0 K", "program": "dft", "known_error": "In our tests of r²SCAN on nine mostly stiff crystals without moments, the gap's dE/d ln V was on average 1.0 eV from the measured one and its dE/dP 7 meV per GPa, though a soft crystal's error per GPa can be many times that."}, "notes": ["The remaining notes are on the crystal's structure and ground state.", "The gap in r²SCAN is typically 20 to 30% too narrow, by our tests."], "caution": "Some of these results are doubtful; see the notes after them.", "values": {"gap_slope_with_pressure_meV_per_GPa": -14.3, "gap_slope_with_log_volume_eV": 0.96, "least_direct_gap_slope_with_log_volume_eV": -0.03, "hydrostatic_bulk_modulus_GPa": 66.9}, "structure": {"cell": {"a": 15.614, "c": 12.468}, "sites": [["Ba", "18f", 0.0088, 0.2604, 0.9173], ["Al", "3a", 0, 0, 0], ["Al", "9e", 0.5, 0, 0], ["H", "18f", 0.0259, 0.8832, 0.5606], ["H", "18f", 0.0347, 0.9296, 0.7521], ["P", "18f", 0.0203, 0.1511, 0.1799], ["P", "18f", 0.05, 0.808, 0.5519], ["O", "18f", 0.0276, 0.5263, 0.2854], ["O", "18f", 0.0406, 0.2877, 0.4053], ["O", "18f", 0.0468, 0.8112, 0.8584], ["O", "18f", 0.058, 0.1152, 0.0853], ["O", "18f", 0.0614, 0.7942, 0.4322], ["O", "18f", 0.1109, 0.5568, 0.91]], "relaxed_in": "r²SCAN", "starting_structure": "a measured one from the Crystallography Open Database"}, "ground_state": {"method": "r²SCAN", "program": "dft", "energy_above_hull_meV_per_atom": 0, "band_gap_eV": 6.11, "magnetic_order": "none"}, "notes_on_the_results": {"notes": ["With 2% less and more volume (steps of 0.02 in ln V), and the shape and atoms relaxed, the pressure changes by +1.40 and −1.27 GPa, which is a bulk modulus of 66.9 GPa. Each 1% of volume changes a by 0.42% and c by 0.16%.", "The r²SCAN gap changes by −21 meV when squeezed and by +17 meV when stretched, so dE/d ln V is 0.96 eV and dE/dP is −14.3 meV per GPa.", "The least direct gap changes by −1 meV when squeezed and by −2 meV when stretched, so its dE/d ln V is −0.03 eV and its dE/dP is 0.5 meV per GPa. The two sides differ, so that slope is rough.", "A slope of under 1 eV in the volume is within the method's error, so even its sign is unsure."]}, "run_times": {"this_property": ["r²SCAN relaxation in a fixed cell, 5 runs (70 atoms, 54 k-points): from 33 s (4 steps) to 88 s (6 steps) on 16 vCPUs (Intel Xeon), summing to 5.0 min.", "r²SCAN single point with band energies, 3 runs (70 atoms, 3×3×3 k-mesh, bands at 30 k-points): 22 to 41 s each on 16 vCPUs (Intel Xeon), summing to 92 s.", "Together these used 1.7 vCPU-hours."]}}